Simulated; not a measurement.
{"formula": "Rh2Ir2Pt", "space_group": "P-3m1", "property": "electric field gradients and quadrupole couplings", "method": {"name": "r²SCAN", "program": "dft", "known_error": "These runs use's own PAW data, which differ from the ground state's."}, "notes": ["The gradients are for atoms at rest. Vzz is the tensor's principal value of largest size. A coupling is the size of eQVzz/h, for the isotope's tabulated quadrupole moment Q (Stone, IAEA, INDC(NDS)-0833, 2021).", "Spin–orbit coupling is left out, which can move the gradients at and beside Ir and Pt. In our tests it moved some heavy elements' by next to nothing, and Bi's in Bi₂Se₃ by over half.", "We haven't compared a gradient at Pt with measurement, so the known error doesn't cover it."], "caution": "Some of these results are doubtful; see the notes after them.", "structure": {"cell": {"a": 2.725, "c": 11.086}, "sites": [["Rh", "2d", "1/3", "2/3", 0.2049], ["Ir", "2d", "1/3", "2/3", 0.5997], ["Pt", "1a", 0, 0, 0]], "relaxed_in": "r²SCAN", "starting_structure": "a calculated one from the Alexandria database"}, "values": {"sites": {"Rh": {"Vzz_1e21_V_per_m2": null}, "Ir": {"Vzz_1e21_V_per_m2": 1.28, "asymmetry": 0.0, "Vzz_axis": "along c", "isotope": "191Ir", "quadrupole_coupling_size_MHz": 25.2, "highest_NQR_line_MHz": 12.6}, "Pt": {"Vzz_1e21_V_per_m2": 4.31, "asymmetry": 0.0}}}, "ground_state": {"method": "r²SCAN", "program": "dft", "energy_above_hull_meV_per_atom": 52, "magnetic_order": "none", "kind_of_order_is_decided_in_this_method": false}, "notes_on_the_results": {"notes": ["In 10²¹ V/m², Vzz comes out as +0.14 (asymmetry 0.00) at Rh. That isn't given as a value, since it changes much with the k-points.", "By Löwdin's projections in the DFT code, Ir's d orbitals hold 7.83 electrons, and dxy + dx²−y² − (dxz + dyz)/2 − dz² is +0.02, with z along the axis of Vzz. These counts move charge from anions to cations, so they compare only between sites with like neighbours, and to about 0.03 electron. A positive imbalance makes Vzz more positive, but uneven p orbitals, which aren't counted, often outweigh it.", "The gradient at Pt is what is left of large parts that cancel.", "The gradient at Ir is less sure than the known error says.", "At Pt, a coarser mesh of k-points may change the gradient by up to a quarter, or by 0.04 × 10²¹ V/m² where it is small."]}, "run_times": {"this_property": ["r²SCAN single point with electric field gradients (5 atoms, 6,936 k-points): 61 s on 4 vCPUs (Intel Xeon).", "r²SCAN single point with electric field gradients on a coarser k-mesh as a check (5 atoms, 3,174 k-points): 41 s on 4 vCPUs (Intel Xeon).", "r²SCAN single point (5 atoms, 1,620 k-points): 18 s on 4 vCPUs (AMD EPYC).", "Together these used 8.0 vCPU-minutes."]}}